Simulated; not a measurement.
{"formula": "Y5Ir3", "space_group": "P4/ncc", "property": "core-level shift in X-ray photoemission", "of": {"line": "Ir 4f", "reference": "iridium, in space group 225"}, "method": {"name": "r²SCAN without spin–orbit coupling, with a core electron lifted to the Fermi level on one atom in a supercell of 64 atoms, and the valence electrons relaxed (ΔSCF). Our own script subtracts the reference crystal's result", "program": "VASP 6.6.1", "known_error": "In our tests on 43 lines of metals it missed the measured shifts by 0.3 eV on average, and Pd's and Pt's in intermetallics were about 0.6 too high."}, "notes": ["The sites of Ir are numbered as the structure lists them, and a value without a site is the mean over its atoms.", "A positive shift is a higher binding energy than the reference's. The initial-state part is from the level's depth in the ground state, and the screening part is positive where the hole is screened less well than in the reference. Satellites, vibrations and surfaces are left out.", "The level's depth is from the crystal's own cell, and the screening part from two runs of the supercell with the same settings, with the hole and without. There the hole's atom is a species of its own, and the others may have softer PAW files.", "The reference was calculated at its measured structure."], "caution": "The crystal's structure or ground state is in some doubt; see the notes after the results.", "values": {"binding_energy_from_the_fermi_level_eV": 59.73, "binding_energy_shift_eV": -1.07, "initial_state_part_eV": -1.4, "screening_part_eV": 0.33, "binding_energy_from_the_fermi_level_by_site_eV": {"Ir1": 59.92, "Ir2": 59.64}, "binding_energy_shift_by_site_eV": {"Ir1": -0.88, "Ir2": -1.16}, "initial_state_part_by_site_eV": {"Ir1": -1.21, "Ir2": -1.49}, "screening_part_by_site_eV": {"Ir1": 0.34, "Ir2": 0.33}, "counted_from": "the Fermi level", "reference_counted_from": "the Fermi level"}, "structure": {"origin_choice": 2, "cell": {"a": 10.877, "c": 6.393}, "sites": [["Y", "4b", 0.75, 0.25, 0], ["Y", "16g", 0.0421, 0.1613, 0.1141], ["Ir", "4c", 0.25, 0.25, 0.3665], ["Ir", "8f", 0.0968, 0.9032, 0.25]], "relaxed_in": "r²SCAN", "starting_structure": "a calculated one from the Materials Project"}, "ground_state": {"method": "r²SCAN", "program": "our DFT code", "energy_above_hull_meV_per_atom": 0, "magnetic_order": "none"}, "notes_on_the_results": {"notes": ["The remaining notes are on the crystal's structure and ground state.", "Learned potentials relaxed some other structures of this formula and put them higher, and DFT didn't calculate them, so one may still be lower."]}, "run_times": {"this_property": ["VASP, r²SCAN ground state with its core levels, 2 runs: 13 s (1 atom, 24×24×24 k-mesh) and 25 min (32 atoms, 128 k-points) on 16 vCPUs (AMD EPYC).", "VASP, r²SCAN ΔSCF core-level binding energy from a ground state and a core-hole run, 3 runs: from 4.0 min (27 atoms, 4×4×4 k-mesh) to 34 min (64 atoms, 3×3×3 k-mesh) on 16 vCPUs, summing to 63 min.", "Together these used 24 vCPU-hours.", "Its runs, timed or not, include those on its reference."]}}